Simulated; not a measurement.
{"formula": "HfCo5", "space_group": "P6/mmm", "property": "orbital make-up of the electronic states", "method": {"name": "r²SCAN, with Löwdin's projections of the states", "program": "our DFT code", "known_error": "In our tests on 61 crystals, our DFT code and VASP agreed within 0.05 eV on a centre and 1 point on a share nine times in ten, but another choice of orbitals often changes a share by 10 to 60% of itself, and typically moves a centre by 0.1 eV, or by 0.3 for an early metal's d and 0.7 for a metal's p."}, "notes": ["Our DFT code projects the states on free atoms' orbitals, made orthogonal by Löwdin's method, and our own script averages over energy, so counts and shares are approximate.", "A shell's centre is the mean energy of the middle 80% of its filled states, over all its element's atoms, and its marks are the means around their 10% and 90% points. Its count includes its share of the bonds, so a formally empty shell has one too.", "Energies are from the Fermi level, and states are counted down to −12 eV, or −17 for Hf 5d. A shell may have gaps between its marks, so its centre is a mean and needn't be a level. Weight in a distant band can pull a mark far out, and the centre too.", "Densities of states are of both spins, and are converged to about 5%, except beside narrow peaks and in dips. Those at the Fermi level are averaged over about 0.1 eV, so beside a steep edge they take in its tail.", "The rest of the states lies in shells that aren't named, such as most elements' outer s, or in no orbital, as between the atoms. Most metals' empty p shells aren't projected on, so their neighbours' counts and shares take in part of that weight.", "These states are calculated without spin–orbit coupling, which would split Hf 5d.", "The remaining notes are on the crystal's structure and ground state.", "r²SCAN puts the magnetic metals Cr, Fe and Co too low in energy beside many of their compounds, so one that has been made can seem unstable, most of all where that element is among its competing phases.", "r²SCAN can give a metal moments that are too large, or that the real one lacks, and can choose the wrong order."], "caution": "The crystal's structure or ground state is in some doubt; see the notes after the results.", "structure": {"cell": {"a": 4.728, "c": 3.953}, "sites": [["Hf", "1a", 0, 0, 0], ["Co", "2c", "1/3", "2/3", 0], ["Co", "3g", 0.5, 0, 0.5]], "relaxed_in": "r²SCAN", "starting_structure": "a calculated one from the Alexandria database"}, "values": {"filled_shells": {"Hf 5d": {"electrons_per_atom": 3.2, "centre_eV": -2.89, "lower_mark_eV": -5.4, "upper_mark_eV": -0.5}, "Co 3d": {"electrons_per_atom": 7.8, "centre_eV": -2.9, "lower_mark_eV": -4.8, "upper_mark_eV": -1.0}}, "states_at_the_fermi_level_per_eV_per_atom": 1.05, "mean_states_per_eV_per_atom_in_ranges_from_the_fermi_level": {"−1.5 to 0 eV": 0.8, "−0.3 to 0 eV": 0.92, "0 to 0.3 eV": 1.15, "0 to 1.5 eV": 1.08}, "shares_at_the_fermi_level_percent": {"Co 3d": 81, "Hf 5d": 9, "the rest": 10}, "states_at_the_fermi_level_per_eV_per_atom_of_its_element": {"Hf 5d": 0.57, "Co 3d": 1.02}}, "ground_state": {"method": "r²SCAN", "program": "our DFT code", "energy_above_hull_meV_per_atom": 90, "magnetic_order": "ferromagnetic"}, "notes_on_the_results": {"notes": ["Within 1.5 eV of the Fermi level the density of states, per eV and atom and averaged over about 0.1 eV, is highest (1.51) at +0.90 eV. It stays above half of that from −0.58 to +1.23 eV. Within 1.5 eV of the Fermi level it is lowest (0.52) at −0.95 eV.", "The remaining notes are on the crystal's structure and ground state.", "Another structure of this formula, one built by analogy in space group F-43m, lies 44 meV per atom below the crystal."]}, "run_times": {"this_property": ["Our DFT code, r²SCAN single point with density of states (6 atoms, 9×9×9 k-mesh, 4,352-point k-mesh for the density of states, spin-polarised): 11 s on 16 vCPUs (AMD EPYC)."]}}